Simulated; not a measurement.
{"film": "Ru", "face": "Ru(10-11)", "precursor": "Ru(dmpd)2", "co_reactants": ["O3"], "abbreviations": {"dmpd": "2,4-dimethylpentadienyl, C7H11", "Hdmpd": "2,4-dimethyl-1,3-pentadiene, C7H12"}, "about": "A calculated cycle of thermal atomic layer deposition (ALD), in growth on one face of the film itself, so it says nothing of nucleation on another material. Its values are calculated, and use a measurement only where they say so. The precursor and the process may never have been tried, and volatility wasn't calculated. * marks an adsorbed species, (g) a gas and (s) a solid. Formulas show which atoms are joined, and no multiple bonds.", "caveat": "In rev-vdW-DF2's tests of this slab with Cl, CO and an adatom, a finer k-mesh than the energies' moved an energy of adsorption by up to 0.02 eV (1.0%), a wider cell (where the site was the same) by 0.008 eV (0.4%), and more held layers by 0.09 eV (4.8%), where the percentages are of those energies' mean size.", "series": ["Thermal ALD on Ru(10-11) with O3, in which the metal's precursor changes", "Thermal ALD on Ru(10-11) from Ru(dmpd)2, in which the co-reactant changes", "Thermal ALD from Ru(dmpd)2 and O3, in which the film or its face changes"], "conditions": "Ru(dmpd)2 at 10 Pa for 2 s, then O3 at 100 Pa for 10 s, each followed by 5 s in vacuum.", "method": {"slab": "The slab was cut from the crystal at rev-vdW-DF2's lattice (a = 2.711, c = 4.276 Å), and is 6.5 Å thick, with its lowest 50% of atoms held. In rev-vdW-DF2 its surface energy is 10% above that of the lowest face that was tried, (0001).", "dft": "Plane-wave PAW DFT in our DFT code. Each adsorbed fragment and each step was calculated alone on a slab about 11 to 14 Å wide. Learned potentials proposed poses and paths, and rev-vdW-DF2 gave the structures and the adsorbates' harmonic vibrations. r²SCAN+rVV10, optB88-vdW and RPBE are single points on those. optB88-vdW is close kin to rev-vdW-DF2, so their agreement shows little. RPBE has no dispersion, and can leave a molecule unbound on those structures, which acts as a false barrier to its landing, so its kinetics means little for bulky precursors.", "network": "The steps were listed by rule: the loss of each ligand, the scissions of small fragments, chosen transfers of H and of ligands, and the ways to volatile products. A step outside that list may be faster. A metal complex or silane that any of our cycles doses is taken only in the pose in which it lands, even where a step makes it on the face. Some have a form that is lower by 0.2 to about 2 eV, so such a step can be far too slow. A larger ligand breaks down only by the one or two routes that a rough search with the learned potential PET-MAD found easiest, and takes H in one order. That choice matters: for one Ru precursor, adding other cycles' carbon fragments cut the growth 7 to 600 times, and the precursor's own deposition thousands of times.", "rates": "Harmonic transition-state theory, on the adsorbates' own modes less a saddle's lowest, with those under 50 cm⁻¹ raised to that, and ideal gases with their full entropy. There's no tunnelling, and equivalent paths count once. Diffusion and a molecule's landing in its adsorbed state are assumed to have no barrier. An atom joins or leaves a solid, with no barrier, as a bare adatom. On a flat face a lone one usually lies well above the solid, so the last ligand may leave more easily at a real step or island. A metal atom can also do so with one of the face's O, as at a kink, and in a further run with one halogen. Either can give etching, which may or may not be real. Where DFT's layers of a compound film's own elements, or of Al or Zn, gather into islands, atoms also pass straight between those and the solids, which can speed etching as well as growth, though a step's values are a lone adatom's. Other atoms first have to leave theirs.", "simulation": "Our own mean-field rate equations, with 15 sites a nm² and nothing fitted to measurements, ran from the clean face for up to 100 cycles. Residues can go on building up for thousands, so even a growth that isn't marked as still changing may later fall, or stop. By-products never return, one with a metal, Si or B but no C or H leaves no faster than its vapour pressure in that functional allows (where it isn't also a reactant, and the calculated solids and 100 Pa of O2 can make it up; RPBE's is often many powers of ten above the others', and can give false etching), and the face keeps its structure. In a cycle, residues stay on top and block the face, and a solid that their chemical potentials favour is only noted. The precursor was also run by itself, on the steps that all its cycles on this face share, and once more with its metal's carbides, nitrides, oxides and phosphides free to grow and one atomic layer of the film within reach. Any carbon of its own can also become graphite, with no barrier, in a third such run, and in no other. In those three its own O, and its N except on a nitride, are crowded as its other fragments are. No other solid has a surface of its own, so the model can miss the growth of an oxide that ends a real window. The cycles ended sooner only where they repeated exactly, or were very slow to integrate. Any others are marked as still changing if their deposit varied by over 5% plus 0.005 atoms a nm² in the last 30, unless they swing. A swing's mean can depend on the time steps. Bare foreign adatoms that are under 1e-20 a site name no solid, unless the face also holds islands of them, or bare carbon chains.", "crowding": "A fragment's binding weakens as in DFT's layers of it, or of one with the same two or more atoms other than H, and steeply beyond the densest, which a small cell can make too sharp for a large ligand. Any other, and NH3, is raised by the layer's spreading pressure times its van der Waals footprint, and if it's volatile by at most its binding. Any attraction in DFT's layers is left out, unless single atoms gather into islands. A gas with a calculated vapour pressure counts as volatile above 1e-4 Pa, a sharp switch that can itself start or stop the growth. Only this cycle's own layers lend their curves, so another cycle on this face may crowd the same fragment differently. A molecule that may lie on top of the layer takes almost no room, so one that evaporates slowly can pile up past a layer. A metal complex's saddle is raised as its reactants are, and any other by the mean of its two sides. There are no hydrogen bonds between unlike species, so NH3 and H2O are hindered too much. In 5678 of our rev-vdW-DF2 calculations of a fragment or a saddle in a layer of another, made after this rule was chosen, the mean rise was 0.52 eV, and 0.80 eV by this rule, whose mean error was 0.50 eV (77% of the rises' mean size). 40% of those layers were of O, CO, Cl or F, and 75% on pure metals. A full layer can jam, since a step's products need their whole size in it, which can give a false lack of growth. Growth can be very sensitive to those sizes: making one residue 7% smaller cut one cycle's a hundredfold, and giving fragments that differ only in H their own sizes, in place of one, moved some onsets by over 200 K, in several functionals alike. The model also assumes that H crowds only H, that bare metal atoms crowd only each other, that a co-reactant's own O, N, halogen, Si, B, Al or Zn species crowd only each other (but for O beside a halide or oxide precursor), and that all the rest crowd each other. In DFT's layers those groups do crowd each other. The assumption stands in for a real layer's defects and for reactions on top of it, so the groups' amounts can add up to more than a real face holds. One further run has a single group. Where a layer was calculated in two cells, and its lone fragment binds more strongly in the wider one than in the narrower, that gain is left out, as is any smaller repulsion. Here an adsorbed metal atom with two or more O and nothing else is crowded as those O are, since by its footprint it would take the place of a layer of O. DFT's few cells of such oxides among O crowd them less than that, so their escape may be underestimated."}, "checks_against_measurements": ["This model missed our pass mark against published processes (70% of each outcome right, and temperatures within 50 K, better than guessing their median and 75% in order). So did an earlier version, whose cases guided its changes. It ran at its own doses, on flat faces, and is fitted to no case, but wasn't built blind to any. Growth counted, self-limited or not, at any temperature that the paper tried, unless one foreign solid stayed favoured. The figures are rev-vdW-DF2's. Its new cases are too few for a pass. Of 6 processes that grew the metal, it grew it in 3, but all of those are just old cases with one more dose. In 6 that grew an oxide or a nitride, it grew no metal, but nothing else either. For 7 precursors, its temperatures of decomposition were a mean 219 K from the published ones (42% of the absolute temperature; +162 K with its sign), or 120 K (23%; +40 K) if their carbon can become graphite, against 85 K for guessing their median. Many of the published ones are only upper bounds, and one is disputed. On the old cases, which are no test of the changes, it grew the metal in 19 of the 24 that did (RPBE in 4, and rev-vdW-DF2 in 2 if every adsorbate crowds every other), and wrongly in 3 of the 11 that didn't. It was off by 78 K (16%; +58 K) in 18 lowest reported temperatures of growth, against 47 K for guessing, and by 267 K (50%; +255 K) in 8 of decomposition, or 126 K (24%; +37 K) with graphite, against 86 K. Temperatures outside 50 to 650 °C count as those ends, and without graphite 9 of the 15 precursors didn't decompose below 650 °C. Most of the processes that grew the metal burn the ligands of Ru, Rh or Ir, and none confirms the model's growth from a chloride, or of a silicide or an aluminide.", "The model also missed our pass mark on published processes for Co, Cu, Ni, Pt, W and four nitrides, with no silicide or aluminide among them. They were listed beforehand, but the model was then changed after runs on closely related cycles, and a few weren't calculated. In rev-vdW-DF2 it grew the metal in 13 of 15 that did (7 if every adsorbate crowds every other, and 4 in RPBE), though two of those were only a Cu precursor's own decomposition. The count stayed at 13 until more of nitrogen's steps were added, which made it 14, but that came after these results had been seen, so the gain is no test. It grew the metal in just 2 of 12 more that had been set aside as poorer tests. It grew a conducting nitride in 2 of 10 that did, and only from 450 °C. Of 28 that gave an oxide, another nitride or nothing, it wrongly grew the conductor in 11 (4 with that crowding), and nothing in 14. With O₂ or O₃ as the only co-reactant, all 12 processes of Co, Cu, Ni and W really gave oxides, but it gave the metal in 7. It was off by a mean 122 K (23% of the absolute temperature; +89 K with its sign) in 11 lowest reported temperatures of growth, most of all on the nitrides, against 79 K for guessing their median. In 11 temperatures of decomposition, many only bounds and none on Cu or Ni, it was off by 264 K (51%; +264 K), or 135 K (26%; +84 K) with graphite, against 66 K. Those figures count as 650 °C the 2 that didn't grow below that, and the 7 that didn't decompose (1 with graphite).", "Against the tabulated enthalpies of 26 whole reactions of 12 precursors (halides, carbonyls and RuO₄), for each molecule of precursor, the mean absolute error was 1.57 eV (47% of the mean size) in rev-vdW-DF2, 1.59 (47%) in r²SCAN+rVV10, 1.94 (57%) in optB88-vdW and 1.76 (52%) in RPBE. Every one was too far uphill in every method, so the methods' spread doesn't show this error. VASP repeated three of them in all but RPBE, and was a further 0.05 to 0.36 eV uphill (2% to 13% of the error). In rev-vdW-DF2, 93 differences between them of over 0.3 eV (5.1 on average) were 15% off, and 95% had the right sign. So rev-vdW-DF2 missed our pass mark (0.5 eV and 15%). For 3 that burn two precursors' ligands, the mean absolute error was 5.53 eV (8.9% of the mean size) in rev-vdW-DF2, 4.46 (7.1%) in r²SCAN+rVV10, 5.67 (9.1%) in optB88-vdW and 4.88 (7.8%) in RPBE. So rev-vdW-DF2 missed our pass mark (the same).", "Against 15 barriers of small molecules on Ru, Rh, Ir and NiAl, derived from measurements (three are those of functionals that match molecular beams, one of them RPBE), the mean absolute error was 0.41 eV (46% of the mean size) in rev-vdW-DF2, 0.50 (55%) in r²SCAN+rVV10, 0.35 (39%) in optB88-vdW and 0.16 (18%) in RPBE. On average rev-vdW-DF2 put the 7 from the gas 0.56 eV (77%) too low, the 5 splittings on the surface 0.29 eV (31%) too low and the 3 recombinations 0.28 eV (22%) too high. In rev-vdW-DF2, 29 differences between them of over 0.2 eV (0.87 on average) were 58% off, and 86% had the right sign. So rev-vdW-DF2 missed our pass mark (0.2 eV and 25%, with differences under 50% off and 85% right in sign). RPBE met it. Trends between faces are barely tested. No measured case had a halogen, a precursor or a large ligand, or was on Mo or a silicide.", "Against 9 binding energies of H, O and small molecules on Ru, Rh and Ir, derived from measurements, the mean absolute error was 0.33 eV (29% of the mean size) in rev-vdW-DF2, 0.49 (43%) in r²SCAN+rVV10, 0.33 (29%) in optB88-vdW and 0.29 (25%) in RPBE. In rev-vdW-DF2, all of them were too strong. RPBE's error is mostly that of NH₃ and two alkanes, which it binds too weakly or not at all. In rev-vdW-DF2, 7 differences between them of over 0.2 eV (0.61 on average) were 25% off, and 100% had the right sign. So rev-vdW-DF2 missed our pass mark (0.2 eV and 25%, with differences under 50% off and 85% right in sign). Trends between faces are barely tested. No measured case had a halogen, a precursor or a large ligand, or was on Mo or a compound."], "this_network": {"fragments": 75, "steps": {"with a saddle": 126, "with no saddle on their lowest proposed path": 3, "with an estimated top": 5}, "layers": 11}, "how_steps_are_given": "Each functional's list is the reaction energy and the barrier (electronic, in eV), and log10 of the rate constant per second at 200, 300 and 400 °C. All are for the bare face, and count from reactants that lie apart, so crowding changes them. A rate is the constant times each reactant's coverage, and a landing's is for one site at its dose's pressure. The bonds and the prefactor are rev-vdW-DF2's, and the prefactor goes with the electronic barrier at 300 °C. The lists of fastest steps rank only scissions, chosen transfers and desorption, and not additions or most other reverse steps, which may be faster.", "cycle": {"simulation": "rev-vdW-DF2's at 300 °C", "outcome": "self-limited growth", "its last cycle's balance for each Ru atom, to two figures, without traces but with side reactions, which an endless supply of gas can make huge": "Ru(dmpd)2(g) + 1.6e+07 O3(g) → Ru(s) + 8 CO2(g) + 6 CO(g) + 9.3 H2(g) + 2.5e+07 O2(g) + 1.7 H2O(g)", "route": "One closed route along that cycle's net flows, for one unit of Ru. Others run beside it, so its net reaction needn't be the balance.", "net": {"reaction": "Ru(dmpd)2(g) + 8 O3(g) → Ru(s) + 10 CO2(g) + 4 CO(g) + 11 H2(g)", "electronic energy, and free energy at 200, 300 and 400 °C with each gas at 1 bar, in eV": {"rev-vdW-DF2": [-51.9, -63.94, -66.05, -68.17], "r²SCAN+rVV10": [-54.15, -66.18, -68.3, -70.42], "optB88-vdW": [-52.85, -64.89, -67.0, -69.12], "RPBE": [-53.67, -65.7, -67.82, -69.94]}, "agreement": "The functionals agree on the sign at 300 °C, where they differ by up to 2.25 eV, or 3% of its mean size.", "by_other_methods": {"about": "Enthalpy at 298 K, partly from measurement. The gases and the solid's free atoms are in each method, in Gaussians, with rev-vdW-DF2's vibrations. The atoms condense by their elements' measured enthalpies of sublimation (CRC Handbook, 2000), and a compound forms from its elements in rev-vdW-DF2. It has no spin–orbit coupling, whose lowering of a heavy atom would put deposition further downhill. No rate or simulation uses it. Against the tabulated enthalpies of 12 reductions of gaseous halides and oxides by H₂, the mean absolute error was 0.46 eV (20% of the mean size) in ωB97M-V, 0.55 (23%) in ωB97M(2) and 0.35 (15%) in CCSD(T). So ωB97M-V missed our pass mark (0.5 eV and 15%). On the 26 reactions by which the slabs' methods were checked, the mean absolute error was 0.72 eV (21% of the mean size) in ωB97M-V, 0.85 (25%) in ωB97M(2) and 0.32 (9.4%) in CCSD(T). On the 3 that burn ligands, the mean absolute error was 1.68 eV (2.7% of the mean size) in ωB97M-V, 1.68 (2.7%) in ωB97M(2) and 0.32 (2.1%) in CCSD(T) (on the 1 that gave a value). No scored case had Rh or Ir.", "enthalpy_at_25_°C_eV": {"CCSD(T)": -58.99, "ωB97M-V": -60.96, "ωB97M(2)": -60.29}}}, "doses": [{"dose": "Ru(dmpd)2", "sum": "Ru(dmpd)2(g) + 4 O* → Ru(s) + 4 CO(g) + 11 H2(g) + 10 C*", "steps": [{"step": "Ru(dmpd)2(g) → Ru(dmpd)2*", "rev-vdW-DF2": [-1.82, 0.0, 3.7, 3.6, 3.6], "r²SCAN+rVV10": [-2.33, 0.0, 3.7, 3.6, 3.6], "optB88-vdW": [-1.81, 0.0, 3.7, 3.6, 3.6], "RPBE": [0.68, 0.68, -8.0, -6.7, -5.8]}, {"step": "Ru(dmpd)2* → Ru(dmpd)* + dmpd*", "note": "Its top isn't a converged saddle, but is held where a learned potential's was.", "rev-vdW-DF2": [-3.9, 0.19, 11.2, 11.5, 11.7], "r²SCAN+rVV10": [-4.23, 0.12, 11.9, 12.1, 12.2], "optB88-vdW": [-3.63, 0.23, 10.7, 11.1, 11.3], "RPBE": [-2.94, 9.6, 10.1, 10.5], "log10_prefactor": 13.1}, {"step": "Ru(dmpd)* → Ru* + dmpd*", "note": "Its lowest proposed path had no saddle. Any further barrier is the height of a pose on that path over the lowest one.", "rev-vdW-DF2": [-0.09, 9.2, 9.9, 10.4], "r²SCAN+rVV10": [-0.05, 0.47, 8.6, 9.4, 9.9], "optB88-vdW": [0.02, 0.47, 8.7, 9.4, 10.0], "RPBE": [0.01, 0.58, 7.5, 8.4, 9.1], "log10_prefactor": 13.5}, {"step": "dmpd* → CH3C(CH2)CC(CH2)CH3* + H*", "times": "2", "rev-vdW-DF2": [0.29, 11.2, 11.5, 11.8], "r²SCAN+rVV10": [-0.45, 0.31, 10.9, 11.4, 11.7], "optB88-vdW": [-0.39, 10.7, 11.2, 11.5], "RPBE": [-0.42, 0.33, 10.8, 11.2, 11.6], "bonds_at_the_saddle": "C–H 1.63 Å", "log10_prefactor": 14.1}, {"step": "CH3C(CH2)CC(CH2)CH3* → CH3C(CH)CC(CH2)CH3* + H*", "times": "2", "rev-vdW-DF2": [-0.51, 0.24, 11.6, 11.9, 12.2], "r²SCAN+rVV10": [-0.66, 0.24, 11.6, 11.9, 12.1], "optB88-vdW": [-0.36, 0.27, 11.3, 11.7, 11.9], "RPBE": [-0.45, 0.27, 11.3, 11.7, 11.9], "bonds_at_the_saddle": "C–H 1.58 Å", "log10_prefactor": 14.0}, {"step": "CH3C(CH)CC(CH2)CH3* → CH3C(CH)CC(CH)CH3* + H*", "times": "2", "rev-vdW-DF2": [-0.42, 0.43, 10.0, 10.7, 11.1], "r²SCAN+rVV10": [-0.48, 0.47, 9.6, 10.3, 10.8], "optB88-vdW": [-0.37, 0.46, 9.7, 10.4, 10.9], "RPBE": [0.5, 9.3, 10.1, 10.6], "bonds_at_the_saddle": "C–H 1.54 Å", "log10_prefactor": 14.5}, {"step": "CH3C(CH)CC(CH)CH3* → CH3C(C)CC(CH)CH3* + H*", "times": "2", "rev-vdW-DF2": [-0.3, 0.63, 8.2, 9.1, 9.8], "r²SCAN+rVV10": [7.8, 8.8, 9.5], "optB88-vdW": [-0.24, 7.7, 8.8, 9.5], "RPBE": [-0.24, 0.7, 7.4, 8.5, 9.3], "bonds_at_the_saddle": "C–H 1.66 Å", "log10_prefactor": 14.7}, {"step": "CH3C(C)CC(CH)CH3* → CH3C(C)CH* + CH3CC*", "times": "2", "rev-vdW-DF2": [-0.5, 0.79, 5.6, 7.0, 8.0], "r²SCAN+rVV10": [-0.58, 0.81, 5.4, 6.8, 7.8], "optB88-vdW": [0.89, 4.6, 6.1, 7.2], "RPBE": [-0.58, 0.91, 4.3, 5.9, 7.1], "bonds_at_the_saddle": "C–C 1.92 Å", "log10_prefactor": 13.9}, {"step": "CH3C(C)CH* → CH3CC* + CH*", "times": "2", "rev-vdW-DF2": [-0.68, 0.59, 7.0, 8.0, 8.8], "r²SCAN+rVV10": [-0.74, 0.63, 6.6, 7.7, 8.5], "optB88-vdW": [-0.68, 0.64, 6.5, 7.6, 8.4], "RPBE": [-0.66, 0.66, 6.3, 7.4, 8.2], "bonds_at_the_saddle": "C–C 1.84 Å", "log10_prefactor": 13.2}, {"step": "CH3CC* → CH3C* + C*", "times": "4", "rev-vdW-DF2": [-0.88, 0.58, 7.5, 8.5, 9.3], "r²SCAN+rVV10": [-1.04, 0.55, 7.8, 8.8, 9.5], "optB88-vdW": [-0.75, 0.69, 6.4, 7.6, 8.5], "RPBE": [-0.71, 6.7, 7.8, 8.7], "bonds_at_the_saddle": "C–C 1.88 Å", "log10_prefactor": 13.7}, {"step": "CH3C* → CH2C* + H*", "times": "4", "rev-vdW-DF2": [0.04, 0.61, 7.1, 8.0, 8.7], "r²SCAN+rVV10": [-0.03, 0.6, 7.2, 8.1, 8.8], "optB88-vdW": [0.12, 6.4, 7.5, 8.2], "RPBE": [0.21, 0.72, 5.9, 7.1, 7.9], "bonds_at_the_saddle": "C–H 1.66 Å", "log10_prefactor": 13.4}, {"step": "CH2C* → CHC* + H*", "times": "4", "rev-vdW-DF2": [-0.31, 0.39, 10.2, 10.7, 11.1], "r²SCAN+rVV10": [0.37, 10.4, 10.9, 11.2], "optB88-vdW": [-0.2, 0.46, 9.4, 10.0, 10.5], "RPBE": [-0.21, 0.46, 9.4, 10.1, 10.5], "bonds_at_the_saddle": "C–H 1.52 Å", "log10_prefactor": 14.1}, {"step": "CHC* → C2* + H*", "times": "4", "rev-vdW-DF2": [0.4, 1.44, -0.4, 2.0, 3.7], "r²SCAN+rVV10": [0.31, 1.44, -0.4, 2.0, 3.7], "optB88-vdW": [0.47, 1.51, -1.2, 1.3, 3.1], "RPBE": [0.49, 1.49, -1.0, 1.5, 3.3], "bonds_at_the_saddle": "C–H 1.46 Å", "log10_prefactor": 14.6}, {"step": "C2* + O* → CCO*", "times": "4", "rev-vdW-DF2": [0.18, 1.66, -4.6, -1.5, 0.6], "r²SCAN+rVV10": [0.36, 1.82, -6.3, -2.9, -0.6], "optB88-vdW": [0.07, 1.6, -3.9, -1.0, 1.1], "RPBE": [-0.18, 1.67, -4.7, -1.6, 0.6], "bonds_at_the_saddle": "C–O 1.85 Å", "log10_prefactor": 13.1}, {"step": "CCO* → CO* + C*", "times": "4", "rev-vdW-DF2": [-0.98, 0.49, 8.1, 8.9, 9.5], "r²SCAN+rVV10": [-1.14, 0.44, 8.6, 9.3, 9.8], "optB88-vdW": [-0.84, 0.61, 6.8, 7.8, 8.6], "RPBE": [-0.78, 0.59, 7.0, 8.0, 8.7], "bonds_at_the_saddle": "C–C 1.67 Å", "log10_prefactor": 13.2}, {"step": "CO* → CO(g)", "times": "4", "rev-vdW-DF2": [2.19, 2.19, -6.9, -2.9, -0.2], "r²SCAN+rVV10": [2.37, 2.37, -8.8, -4.5, -1.5], "optB88-vdW": [2.07, 2.07, -5.6, -1.8, 0.7], "RPBE": [1.63, 1.63, -0.9, 2.0, 4.0], "log10_prefactor": 16.3}, {"step": "CH* → C* + H*", "times": "2", "rev-vdW-DF2": [-0.12, 0.9, 5.1, 6.6, 7.6], "r²SCAN+rVV10": [-0.23, 0.88, 5.3, 6.8, 7.8], "optB88-vdW": [-0.03, 1.01, 4.0, 5.7, 6.8], "RPBE": [-0.03, 0.97, 4.4, 6.0, 7.1], "bonds_at_the_saddle": "C–H 1.47 Å", "log10_prefactor": 14.5}, {"step": "2 H* → H2*, with no saddle by assumption", "times": "11", "note": "Many starts of H2* fell apart as they relaxed on the learned potential PET-MAD, so the simulation lets it split and rejoin with no saddle, beside any path that has one. DFT didn't test that.", "reaction_energy_eV": {"rev-vdW-DF2": 0.81, "r²SCAN+rVV10": 0.92, "optB88-vdW": 0.74, "RPBE": 0.74}}, {"step": "H2* → H2(g)", "times": "11", "rev-vdW-DF2": [0.53, 0.53, 9.0, 9.9, 10.5], "r²SCAN+rVV10": [0.68, 0.68, 7.4, 8.6, 9.4], "optB88-vdW": [0.47, 0.47, 9.6, 10.4, 10.9], "RPBE": [0.32, 0.32, 11.3, 11.8, 12.1], "log10_prefactor": 14.6}, {"step": "Ru* → Ru(s)", "reaction_energy_eV": {"rev-vdW-DF2": -0.82, "r²SCAN+rVV10": -0.86, "optB88-vdW": -0.75, "RPBE": -0.7}}]}, {"dose": "O3", "sum": "8 O3(g) + 10 C* → 10 CO2(g) + 4 O*", "steps": [{"step": "O3(g) → 3 O*", "times": "8", "note": "No minimum was found for O3*, whose pieces stand for it.", "rev-vdW-DF2": [-10.74, 0.0, 5.1, 5.0, 5.0], "r²SCAN+rVV10": [-11.52, 0.0, 5.1, 5.0, 5.0], "optB88-vdW": [-10.78, 0.0, 5.1, 5.0, 5.0], "RPBE": [-9.54, 0.0, 5.1, 5.0, 5.0]}, {"step": "C* + O* → CO*", "times": "10", "rev-vdW-DF2": [0.78, 2.29, -10.9, -6.7, -3.7], "r²SCAN+rVV10": [0.95, 2.45, -12.6, -8.1, -4.9], "optB88-vdW": [0.69, 2.28, -10.8, -6.6, -3.6], "RPBE": [0.52, 2.25, -10.5, -6.4, -3.4], "bonds_at_the_saddle": "C–O 1.76 Å", "log10_prefactor": 13.4}, {"step": "CO* + O* → CO2*", "times": "10", "rev-vdW-DF2": [1.28, 1.52, -3.3, -0.5, 1.5], "r²SCAN+rVV10": [1.24, 1.58, -4.0, -1.0, 1.0], "optB88-vdW": [1.27, 1.46, -2.7, 0.1, 2.0], "RPBE": [1.4, 1.51, -3.2, -0.4, 1.6], "bonds_at_the_saddle": "C–O 1.68 Å", "log10_prefactor": 12.9}, {"step": "CO2* → CO2(g)", "times": "10", "rev-vdW-DF2": [0.86, 0.86, 7.4, 9.0, 10.1], "r²SCAN+rVV10": [1.14, 1.14, 4.4, 6.5, 8.0], "optB88-vdW": [0.79, 0.79, 8.1, 9.6, 10.6], "RPBE": [-0.15, 0.0, 13.0, 13.1, 13.1], "log10_prefactor": 16.5}]}]}, "competing_reactions": {"fastest_steps_of_each_reactant_and_ligand": {"Ru(dmpd)2*": [{"step": "Ru(dmpd)2* → Ru(dmpd)* + dmpd*", "values": "as above"}, {"step": "Ru(dmpd)2* + H* → Ru(dmpd)* + Hdmpd*", "note": "Its top isn't a converged saddle, but is held where a learned potential's was.", "rev-vdW-DF2": [-3.29, 9.3, 9.9, 10.3], "r²SCAN+rVV10": [-3.5, 0.3, 9.7, 10.2, 10.6], "optB88-vdW": [-3.22, 0.36, 9.1, 9.7, 10.1], "RPBE": [-2.6, 0.53, 7.2, 8.1, 8.8], "log10_prefactor": 12.8}, {"step": "Ru(dmpd)2* + O* → Ru(dmpd)* + CH3C(CH2)CHC(CH3)CH2O*", "note": "Its top isn't a converged saddle, but is held where a learned potential's was.", "rev-vdW-DF2": [-2.71, 6.6, 7.7, 8.4], "r²SCAN+rVV10": [-2.99, 0.65, 6.8, 7.8, 8.5], "optB88-vdW": [-2.5, 0.69, 6.4, 7.5, 8.3], "RPBE": [-1.79, 0.88, 4.3, 5.8, 6.8], "log10_prefactor": 13.5}, {"step": "Ru(dmpd)2* → Ru(dmpd)2(g)", "rev-vdW-DF2": [1.82, 1.82, -2.0, 1.4, 3.8], "r²SCAN+rVV10": [2.33, 2.33, -7.4, -3.0, 0.0], "optB88-vdW": [1.81, 1.81, -1.9, 1.5, 3.9], "RPBE": [-0.68, 0.0, 13.0, 13.1, 13.1], "log10_prefactor": 17.4}], "dmpd*": [{"step": "dmpd* → CH3C(CH2)CC(CH2)CH3* + H*", "values": "as above"}, {"step": "dmpd* + O* → CH3C(CH2)CC(CH2)CH3* + OH*", "rev-vdW-DF2": [0.18, 1.39, -0.3, 2.1, 3.8], "r²SCAN+rVV10": [0.16, 1.48, -1.2, 1.3, 3.2], "optB88-vdW": [0.16, 1.41, -0.4, 2.0, 3.7], "RPBE": [0.18, 1.43, -0.7, 1.8, 3.5], "bonds_at_the_saddle": "C–H 1.45 Å, H–O 1.34 Å", "log10_prefactor": 14.4}]}, "the_precursor_alone": {"about": "One dose and purge of the precursor on the clean face at 400 °C, in rev-vdW-DF2's simulation.", "gases_given_off_less_taken_up_per_nm2": {"H2(g)": 7.4}, "left_on_each_nm2": {"C*": 3.3, "C2*": 3.1}, "one_of_its_routes": "Ru(dmpd)2(g) → Ru(s) + 11 H2(g) + 4 C2* + 6 C*", "steps": [{"step": "Ru(dmpd)2(g) → Ru(dmpd)2*", "values": "as above"}, {"step": "Ru(dmpd)2* → Ru(dmpd)* + dmpd*", "values": "as above"}, {"step": "Ru(dmpd)* → Ru* + dmpd*", "values": "as above"}, {"step": "dmpd* → CH3C(CH2)CC(CH2)CH3* + H*", "times": "2", "values": "as above"}, {"step": "CH3C(CH2)CC(CH2)CH3* → CH3C(CH)CC(CH2)CH3* + H*", "times": "2", "values": "as above"}, {"step": "CH3C(CH)CC(CH2)CH3* → CH3C(CH)CC(CH)CH3* + H*", "times": "2", "values": "as above"}, {"step": "CH3C(CH)CC(CH)CH3* → CH3C(C)CC(CH)CH3* + H*", "times": "2", "values": "as above"}, {"step": "CH3C(C)CC(CH)CH3* → CH3C(C)CH* + CH3CC*", "times": "2", "values": "as above"}, {"step": "CH3C(C)CH* → CH3CC* + CH*", "times": "2", "values": "as above"}, {"step": "CH3CC* → CH3C* + C*", "times": "4", "values": "as above"}, {"step": "CH3C* → CH2C* + H*", "times": "4", "values": "as above"}, {"step": "CH2C* → CHC* + H*", "times": "4", "values": "as above"}, {"step": "CHC* → C2* + H*", "times": "4", "values": "as above"}, {"step": "CH* → C* + H*", "times": "2", "values": "as above"}, {"step": "2 H* → H2*, with no saddle by assumption", "times": "11", "values": "as above"}, {"step": "H2* → H2(g)", "times": "11", "values": "as above"}, {"step": "Ru* → Ru(s)", "values": "as above"}]}, "by_thermodynamics": {"about": "Each reactant's most favourable overall reaction by itself or with the film, whatever its rate, among the calculated solids and this network's gases, by rev-vdW-DF2's free energy at 300 °C.", "Ru(dmpd)2": {"reaction": "Ru(dmpd)2(g) → Ru(s) + 17/2 C(s) + 11/2 CH4(g)", "electronic energy, and free energy at 200, 300 and 400 °C with each gas at 1 bar, in eV": {"rev-vdW-DF2": [-5.66, -8.75, -9.32, -9.88], "r²SCAN+rVV10": [-5.77, -8.85, -9.43, -9.98], "optB88-vdW": [-5.76, -8.85, -9.42, -9.97], "RPBE": [-5.35, -8.43, -9.01, -9.56]}, "agreement": "The functionals agree on the sign at 300 °C, where they differ by up to 0.42 eV, or 5% of its mean size."}, "O3": {"reaction": "3/2 Ru(s) + O3(g) → 3/2 RuO2(s)", "electronic energy, and free energy at 200, 300 and 400 °C with each gas at 1 bar, in eV": {"rev-vdW-DF2": [-6.59, -5.51, -5.3, -5.09], "r²SCAN+rVV10": [-7.4, -6.32, -6.11, -5.9], "optB88-vdW": [-7.05, -5.96, -5.75, -5.54], "RPBE": [-5.23, -4.15, -3.94, -3.73]}, "agreement": "The functionals agree on the sign at 300 °C, where they differ by up to 2.17 eV, or 41% of its mean size."}}, "decomposition_in_the_gas": {"method": "Single points in Gaussian bases in our DFT code, on PBE0-D3(BJ) structures, for the single steps that a search with the learned potential OrbMol-v2 found likeliest. Saddles have transition-state theory's rates, and bonds that break without one a ceiling, from rejoining at every collision. The rates are for 10 Pa of the vapour in 100 Pa of N2, and are forward ones alone, so less is lost where the products rejoin. Surfaces, chains and routes of several steps aren't counted, and can be far faster. Against 5 measured rates of silanes' and aluminium alkyls' eliminations at high pressure, the rates were off by a mean factor of 18.1 in ωB97M-V, 19.8 in PBE0-D3(BJ) and 86.0 in r²SCAN-D4. As free-energy barriers, in ωB97M-V, 8 differences between them of over 0.2 eV (0.68 on average) were 29% off, and 100% had the right sign. So ωB97M-V missed our pass mark (tenfold, with differences under 50% off and 85% right in sign). No transition metal's rate was checked, nor the slowing at low pressure. These rates aren't in the simulation.", "Ru(dmpd)2": {"fastest_at_400_°C": "Ru(dmpd)2 → Ru(CH3C(CH2)CHC(CH2)CH2) + Hdmpd", "log10 of a ceiling on the calculated channels' forward rate per second at 200, 300 and 400 °C": {"ωB97M-V": [-21.6, -14.0, -8.7], "PBE0-D3(BJ)": [-21.3, -13.8, -8.5], "r²SCAN-D4": [-21.9, -14.2, -8.9], "ωB97M(2)": [-26.0, -18.2, -12.5], "CCSD(T)": [-24.2, -16.2, -10.5]}}, "O3": {"fastest_at_400_°C": "O3 → O2 + O", "log10 of a ceiling on the calculated channels' forward rate per second at 200, 300 and 400 °C": {"ωB97M-V": [0.5, 1.8, 2.7], "PBE0-D3(BJ)": [0.5, 1.8, 2.7], "r²SCAN-D4": [-1.4, 0.2, 1.4], "ωB97M(2)": [0.3, 1.6, 2.5], "CCSD(T)": [-1.6, 0.1, 1.3]}}}}, "simulated_growth": {"about": "Simulated every 25 °C. Growth is the metal's atoms a nm² in the last cycle, and counts from 0.15. It's unlimited, as in chemical vapour deposition, if it's over 30 or if a dose of the precursor by itself still deposits over a quarter as much after 200 to 1,900 s of it, on the shared steps, which lack any traps or routes that this cycle's add. That deposit may then still be changing, by tenfold or more. What one reactant deposits otherwise is named at about that share, and etching is a net loss of the metal. Such rates assume an endless supply of gas. Self-limited growth needn't be saturated, since the cycle may clear the residues that stop a reactant by itself. A window is where growth is self-limited, the metal's share of the deposit is within 9 at.% of the film's, the precursor doesn't go on depositing with its residues, and no foreign solid is named. One is named only if it's favoured at the end of every dose (in unlimited growth, of the precursor's), among the elements and the incomplete set of compounds, nearly all binary, that were calculated. The face also has to hold over one atom a nm² of each of its foreign elements, even if only in whole ligands, so a solid may be favoured within a window too. Of several, the one that gains most for each of its atoms is named, though another may be more stable. All four functionals put every checked deposition from a halide, a carbonyl or RuO4 too far uphill, by about half of its enthalpy's mean size, so a lack of growth, or etching, may be false even where they agree.", "doubt": "The precursor's carbon has no sink in the model's main runs, so any that stays shuts the face, and limits the growth by assumption. A lack of deposition by the precursor alone, or a window's upper end, is therefore no sign that it's stable. In the other limit, if its carbon can also become graphite with no barrier, which may be too easy, the precursor alone first goes on depositing at 125 °C in rev-vdW-DF2. Only bare C atoms and chains become graphite, so any other fragments can jam the face, and delay that by over 100 K. RuO3 leaves as fast as its vapour pressure in the model allows at 650 °C in r²SCAN+rVV10. That rate is an upper bound, and the pressure can be several powers of ten off, so any etching, onset or end of growth there is unsure. Up to 400 °C the film is etched as RuO4 in only some functionals (325 to 400 °C in RPBE), so that may be their error. Near or below the simulated amounts of O*, DFT's layers rebuild the face or react, so their saturation is unsure, and a real face may go on reacting. Whether rev-vdW-DF2 has a window rests on which adsorbates are assumed to crowd each other.", "rev-vdW-DF2": {"outcomes": {"50 to 150 °C": "no growth of Ru, with solid RuO2 favoured", "175 to 600 °C": "self-limited growth", "625 to 650 °C": "etching"}, "°C": [100, 150, 200, 250, 300, 350, 400], "Ru in a cycle": [0, 0, 1.2, 0.99, 0.96, 0.99, 1.1], "Ru from the precursor alone, with no sink for its carbon": [0, 0, 0, 0, 0, 0, 0], "Ru from the precursor alone, if its residues can form solids, and its carbon graphite, with no barrier": [0, 1.6, 660, 5300, 4200, 1500, 520], "C left in broken ligands by its first dose": [19, 20, 14, 11, 9.4, 9.2, 9.4], "at_150_°C_where_the_cycles_give_no_growth": {"left_on_each_nm2": {"O*": 15, "RuO(dmpd)*": 1.9, "CH3CO*": 0.11}}}, "r²SCAN+rVV10": {"outcomes": {"50 to 175 °C": "no growth of Ru, with solid RuO2 favoured", "200 °C": "self-limited growth, with solid RuO2 favoured", "225 to 650 °C": "self-limited growth"}, "°C": [100, 150, 200, 250, 300, 350, 400], "Ru in a cycle": [0, 0, 1.2, 1.5, 1.4, 1.6, 1.6], "Ru from the precursor alone, with no sink for its carbon": [0, 0, 0, 0, 0, 0, 0], "Ru from the precursor alone, if its residues can form solids, and its carbon graphite, with no barrier": [0, 1.4, 1.5, 470, 12000, 28000, 15000], "C left in broken ligands by its first dose": [19, 20, 21, 18, 15, 14, 13], "at_175_°C_where_the_cycles_give_no_growth": {"left_on_each_nm2": {"O*": 15, "RuO(dmpd)*": 2.0}}}, "optB88-vdW": {"outcomes": {"50 to 150 °C": "no growth of Ru, with solid RuO2 favoured", "175 to 600 °C": "self-limited growth", "625 to 650 °C": "etching"}, "°C": [100, 150, 200, 250, 300, 350, 400], "Ru in a cycle": [0, 0, 1.2, 1.0, 0.92, 0.94, 1.0], "Ru from the precursor alone, with no sink for its carbon": [0, 0, 0, 0, 0, 0, 0], "Ru from the precursor alone, if its residues can form solids, and its carbon graphite, with no barrier": [0, 1.4, 59, 2500, 28000, 50000, 26000], "C left in broken ligands by its first dose": [19, 18, 15, 11, 8.6, 7.7, 7.6], "at_150_°C_where_the_cycles_give_no_growth": {"left_on_each_nm2": {"O*": 15, "RuO(dmpd)*": 1.9, "CH3CO*": 0.22, "CH3CC*": 0.098}}}, "RPBE": {"outcomes": {"50 to 250 °C": "no growth of Ru, with solid RuO2 favoured", "275 to 650 °C": "etching"}, "°C": [100, 150, 200, 250, 300, 350, 400], "Ru in a cycle": [0, 0, 0, -0.0056, -0.25, -0.36, -0.51], "Ru from the precursor alone, with no sink for its carbon": [0, 0, 0, 0, 0, 0, 0], "Ru from the precursor alone, if its residues can form solids, and its carbon graphite, with no barrier": [0, 0, 0, 0, 0, 0, 0], "C left in broken ligands by its first dose": [0, 0, 0, 0, 0, 0, 0], "at_250_°C_where_the_cycles_give_no_growth": {"left_on_each_nm2": {"O*": 10}}}, "rev-vdW-DF2, if every adsorbate crowds every other": {"50 to 200 °C": "no growth of Ru, with solid C favoured", "225 to 475 °C": "no growth of Ru, with solid RuO2 favoured", "500 °C": "etching, with solid RuO2 favoured", "525 to 650 °C": "etching"}}, "one_simulated_cycle": {"about": "Cycle 3 of rev-vdW-DF2's simulation at 300 °C, on each nm². Only the largest amounts are given.", "doses": [{"dose": "Ru(dmpd)2", "gases_given_off_less_taken_up": {"H2(g)": 8.9, "CO(g)": 5.7, "CO2(g)": 1.9, "H2O(g)": 1.6, "Ru(dmpd)2(g)": -0.96}, "left_after_its_purge": {"C*": 5.1, "O*": 1.7, "CCO*": 0.27, "C2*": 0.086}}, {"dose": "O3", "gases_given_off_less_taken_up": {"O2(g)": 24000000, "O3(g)": -16000000, "CO2(g)": 5.8, "H2O(g)": 0.017}, "left_after_its_purge": {"O*": 13}}]}, "simulated_window_up_to_400_°C": {"rev-vdW-DF2": "175 to 400 °C", "r²SCAN+rVV10": "225 to 400 °C", "optB88-vdW": "175 to 400 °C", "RPBE": "none", "agreement": "The functionals disagree on whether there is one.", "rev-vdW-DF2, if every adsorbate crowds every other": "none", "what the precursor's own deposition leaves of each window if its carbon can also become graphite with no barrier": {"rev-vdW-DF2": "none", "r²SCAN+rVV10": "none", "optB88-vdW": "none"}, "caveat": "Within rev-vdW-DF2's window, a long dose of the precursor by itself favours solid C. It might go on decomposing on that solid, which the model can't show, so a real window may end far lower.", "solids_within_a_cycle": "At 300 °C rev-vdW-DF2 favours solid C after Ru(dmpd)2, by 0.62 eV an atom; and RuO2 after O3, by 0.71 eV an atom. The model keeps such atoms on top, for another dose to remove, so a real film may be less pure, or that solid.", "self-limited growth, without the window's other conditions": {"rev-vdW-DF2": "175 to 400 °C", "r²SCAN+rVV10": "200 to 400 °C", "optB88-vdW": "175 to 400 °C", "RPBE": "none"}}}